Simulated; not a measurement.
{"series": "Ru(CH3CH)Cp(CO)2* (Cp is cyclopentadienyl, C5H5), on the clean faces of conductors", "what_changes": "the face", "about": "These values are gathered from the members' own records, and the series may have further members that aren't given here. A pair of members is compared in the methods that have both. The methods disagree on it if two put it in opposite orders, each by more than any stated margin, and it's otherwise too close to tell if one is within that margin. Signs are counted likewise. A percentage is null where the mean size is within the margin. Agreement between methods doesn't show that they're right.", "quantities": [{"quantity": "the energy of Ru(solid) + 9 CH4(g) + 2 H2O(g) → Ru(CH3CH)Cp(CO)2* + 15.5 H2(g), in eV", "methods_and_checks": ["Plane-wave PAW DFT. rev-vdW-DF2 made the structures and vibrations, from starts that learned potentials proposed, and r²SCAN+rVV10, optB88-vdW and RPBE are single points on those structures. optB88-vdW is close kin to rev-vdW-DF2, so their agreement shows little, and RPBE has no dispersion, so it binds large fragments too weakly. A star marks what is adsorbed. Each fragment is alone in its cell on a clean face, where a film that grows is crowded and rough. Energies are electronic, with no zero-point energy unless they say so. Against 9 binding energies of H, O and small molecules on Ru, Rh and Ir, derived from measurements, the mean absolute error was 0.33 eV (29% of the mean size) in rev-vdW-DF2, 0.49 (43%) in r²SCAN+rVV10, 0.33 (29%) in optB88-vdW and 0.29 (25%) in RPBE. In rev-vdW-DF2, all of them were too strong. RPBE's error is mostly that of NH₃ and two alkanes, which it binds too weakly or not at all. In rev-vdW-DF2, 7 differences between them of over 0.2 eV (0.61 on average) were 25% off, and 100% had the right sign. So rev-vdW-DF2 missed our pass mark (0.2 eV and 25%, with differences under 50% off and 85% right in sign). Trends between faces are barely tested. No measured case had a halogen, a precursor or a large ligand, or was on Mo or a compound. In all 26 whole reactions that were checked against tabulated enthalpies (of metal halides, carbonyls and RuO₄), all four methods put the way from the gaseous precursor to the film too far uphill, by a mean 1.6 to 1.9 eV a molecule (47% to 57% of the mean size). Their spread doesn't show this error, and how it's shared among the steps is unknown."], "members": [{"member": "Ru(0001)", "note": "In DFT 1 of its 4 starts didn't stay whole, and the lowest of those became Ru(CH3CH)Cp(CO)* + CO*, so this minimum may be a high and short-lived one, whose energy is no guide to how strongly the face binds it.", "r²SCAN+rVV10": 9.11, "optB88-vdW": 8.38, "RPBE": 11.87}, {"member": "Ru(10-11)", "note": "It has a ring that lies on the slab, and holds its Ru by only one carbon, so it's well on the way to splitting. In DFT 2 of its 6 starts didn't stay whole, and the lowest of those became Ru(CH3CH)Cp(CO)* + CO*, so this minimum may be a high and short-lived one, whose energy is no guide to how strongly the face binds it.", "rev-vdW-DF2": 7.18, "r²SCAN+rVV10": 8.01, "optB88-vdW": 7.13, "RPBE": 10.8}, {"member": "Ru(10-15)", "note": "In DFT 2 of its 4 starts didn't stay whole, and the lowest of those became Ru(CH3CH)(CO)2* + (Cp)*, so this minimum may be a high and short-lived one, whose energy is no guide to how strongly the face binds it.", "rev-vdW-DF2": 7.7, "r²SCAN+rVV10": 8.61, "optB88-vdW": 7.76, "RPBE": 11.52}]}]}